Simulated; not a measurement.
{"formula": "CsAtF2", "space_group": "R-3m", "property": "band gap", "method": {"name": "HSE06, without phonons or spin–orbit coupling, but for the values that name the coupling", "program": "dft", "known_error": "We have no test against measurement on compounds of At, and in our tests on ten ionic halides to which it gave 4 to 6 eV, HSE06 was 1.1 to 2.6 eV narrower than the measured band gap."}, "notes": ["The change that spin–orbit coupling makes to the gap is from HSE06 made self-consistent with it.", "Coordinates of k are in the reciprocal axes of the conventional cell.", "The remaining notes are on the crystal's structure and ground state.", "Nearly all the compounds of At from which the hull is built are copies of like elements' compounds, so a missing competing phase is likelier than usual.", "Spin–orbit coupling, left out unless a result names it, is strong in At. In our r²SCAN tests it raised four astatides' formation energies by 0.2 eV per At atom, lowered KAtF₄'s by as much, and narrowed the astatides' gaps by up to 0.9 eV."], "values": {"band_gap_eV": 3.24, "gap_type": "indirect, but nearly direct", "valence_top_at": "Γ", "conduction_bottom_at": "zone-boundary point k = (0, 0, 1.5)", "least_direct_gap_eV": 3.27, "least_direct_gap_at": "zone-boundary point k = (0, 0, 1.5)", "band_gap_with_spin_orbit_eV": 2.62, "least_direct_gap_with_spin_orbit_eV": 2.64}, "structure": {"cell": {"a": 4.901, "c": 19.593}, "sites": [["Cs", "3a", 0, 0, 0], ["At", "3b", 0, 0, 0.5], ["F", "6c", 0, 0, 0.3882]], "relaxed_in": "r²SCAN", "starting_structure": "a guess, made by putting other elements into another crystal's structure, with its cell estimated from like compounds, by learned potentials and a fit to DFT's volumes"}, "ground_state": {"method": "r²SCAN", "program": "dft", "energy_above_hull_meV_per_atom": 4, "band_gap_eV": 2.41, "band_gap_with_spin_orbit_eV": 1.84, "magnetic_order": "none"}, "run_times": {"this_property": ["HSE06 single point with band energies, 2 runs (4 atoms): 8 s (36 k-points, bands at 1 k-point) and 14 s (108 k-points, bands at 2 k-points) on 16 vCPUs (AMD EPYC).", "HSE06+SOC single point with band energies (4 atoms, 36 k-points, bands at 1 k-point): 32 s on 16 vCPUs (AMD EPYC).", "Together these used 14 vCPU-minutes."]}}